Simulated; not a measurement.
{"title": "The resistivity that dilute Zn adds to MoSi2", "method": "Plane-wave PAW DFT in our DFT code, at 570 eV with a Fermi–Dirac smearing of 0.1 eV. In a small cell of 81 sites, r²SCAN relaxed each defect from one or more shaken starts with no symmetry, and the lowest end was searched for lower electronic and magnetic states in each functional but LAK, which is run without spin, and only where r²SCAN finds no moment. A moment that gains under 0.01 eV is dropped. That form, and up to two within 0.2 eV of it, were then relaxed with their symmetry held in a large cell of 225 sites at the crystal's own lattice, which chose between them. The resistivity is that of a lone defect in the infinite metal, to all orders in the large cell's self-consistent potential (on 4×4×4 k-points), and is averaged over its equivalent sites and orientations. One at.% is one defect for each 100 of the crystal's atoms. PBEsol, RPBE and LAK take the same structure, scaled to their own volume of the crystal. It's the cold, dilute limit, with no phonons, clusters or Kondo effect, and with no spin–orbit coupling unless that is named.", "our tests": "In our r²SCAN tests on about ten symmetric defects in six good metals, a denser mesh or a smearing of 0.04 eV changed the resistivity by at most 2%, and a cell of half the size by at most 4% (or 5% for one very weak scatterer). On 28 impurities' places, about twice as many fresh starts of the same kinds found nothing lower by more than about 0.01 eV, but other kinds of start often did. The functionals' spread is no bound on the error. Where H, B, C, N, O, F, P, S, Cl or Ar stands for a host atom, it was also searched from farther off that site. That found a lower form or pair at about one site in five, as their records say. Other guests had that search only in a few roomy hosts. About 600 of the searched sites also had a wider search in VASP, which led to a still lower form or pair at about 4% of them, so some of the rest probably have one too.", "lab check": "This method passed its lab check on elemental metals. The main method differed from the measured residual resistivities of 67 solutes and vacancies, in 12 elemental metals, by 30% on average, where our limit for passing is 35%. The 6 vacancies were off by a factor of 1.6 on average (5 too high), and the 12 solutes in cobalt by a factor of 1.6 on average (11 too low). The worst was a magnetic solute, too low by a factor of 4.9 in r²SCAN, but within a quarter in three other functionals. The main method differed from 6 less certain values, among them Ru's only two, by a factor of 2.3 on average. We found no measurement for Rh, Ir or a compound.", "host": {"formula": "MoSi2", "structure": "C11b", "space group": "I4/mmm (139)", "a, b and c in r²SCAN, Å": [3.202, 3.202, 7.819]}, "defects": [{"defect": "Zn on the Mo site", "the added resistivity in the dilute limit, in µΩ·cm per at.%, as a mean over directions": {"r²SCAN": 150.0, "PBEsol": 140.0, "RPBE": 142.0, "LAK": 160.0}, "the methods' range, as % of their mean": 14, "that resistivity along each axis, in r²SCAN": {"a": 210.0, "c": 29.1}, "that resistivity from the small cell, in r²SCAN": {"relaxed": 185.0, "with the host's atoms left on their sites": 189.0}, "the relaxed defect, in r²SCAN": {"nearest atoms' distances from it, Å (and those of their sites in the perfect crystal)": ["8 Si at 2.67 (2.60)", "2 Si at 2.67 (2.62)", "4 Mo at 3.20 (3.20)"], "largest move of a host atom, Å": 0.07, "swelling of the crystal at a fixed number of sites, Å³, from the stress": 3.3, "Bader charge, e": 0.32, "host atoms' median Bader charges, e": {"Mo": 0.15, "Si": -0.08}}, "search": {"starts": 1}, "doubts": ["Some of these results are doubtful; see the notes after them."], "notes_on_the_results": {"doubts": ["Defects add very much in this crystal, as they do in semimetals. The value is only the slope at vanishing concentration, with the pure, cold crystal's Fermi level. A whole at.% would shift and blur the bands, and may add far less, as it may at room temperature.", "The small cell's value is 23% higher, so the large one's may not have converged.", "In r²SCAN, PBEsol, RPBE and LAK the program warns that the defect's disturbance fills the supercell."]}}, {"defect": "Zn on the Si site", "the added resistivity in the dilute limit, in µΩ·cm per at.%, as a mean over directions": {"r²SCAN": 51.4, "PBEsol": 37.8, "RPBE": 42.4, "LAK": 72.8}, "the methods' range, as % of their mean": 68, "that resistivity along each axis, in r²SCAN": {"a": 55.5, "c": 43.2}, "that resistivity from the small cell, in r²SCAN": {"relaxed": 90.9, "with the host's atoms left on their sites": 106.0}, "the relaxed defect, in r²SCAN": {"nearest atoms' distances from it, Å (and those of their sites in the perfect crystal)": ["1 Si at 2.55 (2.61)", "4 Si at 2.58 (2.61)", "1 Mo at 2.66 (2.59)", "4 Mo at 2.68 (2.62)", "4 Si at 3.17 (3.20)"], "largest move of a host atom, Å": 0.07, "swelling of the crystal at a fixed number of sites, Å³, from the stress": 2.2, "Bader charge, e": 0.11, "host atoms' median Bader charges, e": {"Mo": 0.15, "Si": -0.08}}, "search": {"starts": 1}, "doubts": ["Some of these results are doubtful; see the notes after them."], "notes_on_the_results": {"doubts": ["Defects add very much in this crystal, as they do in semimetals. The value is only the slope at vanishing concentration, with the pure, cold crystal's Fermi level. A whole at.% would shift and blur the bands, and may add far less, as it may at room temperature.", "The small cell's value is 77% higher, so the large one's may not have converged.", "In r²SCAN, PBEsol, RPBE and LAK the program warns that the defect's disturbance fills the supercell."]}}], "where it sits": {"about": "Each place's energy over the lowest one's, in eV, with any host atom that it replaces returned to the crystal. Vibrations are left out, and this doesn't say how much dissolves. The energies depend on the host's chemical potentials, and are given at the two outer bounds, where one of its own point defects costs nothing. A compound that forms a second phase first can stop an eV or more short of either. A functional is left out if those defects lack it, or if in it they would form by themselves. A place that is lowest at both bounds is lowest at any composition, and otherwise these don't settle it.", "at the bound that is rich in Mo": {"on the Mo site": {"r²SCAN": 6.82, "PBEsol": 6.59, "RPBE": 6.22}, "on the Si site": {"r²SCAN": 0.0, "PBEsol": 0.0, "RPBE": 0.0}}, "at the bound that is rich in Si": {"on the Mo site": {"r²SCAN": 0.0, "PBEsol": 0.0, "RPBE": 0.0}, "on the Si site": {"r²SCAN": 2.03, "PBEsol": 2.04, "RPBE": 1.82}}, "halfway between those": {"on the Mo site": {"r²SCAN": 2.39, "PBEsol": 2.27, "RPBE": 2.2}, "on the Si site": {"r²SCAN": 0.0, "PBEsol": 0.0, "RPBE": 0.0}}}, "series": ["The resistivity of Zn in place of an atom in conductors for wiring (those whose own defects typically add over 60 µΩ·cm per at.%)", "The resistivity of foreign atoms on the Mo site of MoSi2", "The resistivity of foreign atoms on the Si site of MoSi2"], "structures, in r²SCAN": {"crystal": {"primitive vectors, Å": [[0.0, -3.2017, 0.0], [-3.2017, 0.0, 0.0], [1.6009, -1.6009, -3.9094]], "atoms, Å": ["Mo 0 0 0", "Si -1.6009 -1.6009 -1.288", "Si 0 -3.2017 -2.6215"], "supercell, in primitive vectors": [[0, 5, 0], [-5, 0, 0], [-4, 4, 3]]}, "Zn on the Mo site": {"place in the crystal, Å": [0.0, 0.0, 0.0], "nearest atoms, from there": ["Zn 0 0 0", "Si 0 0 2.666", "Si 0 0 -2.666", "Si 1.651 1.651 1.291", "Si -1.651 1.651 1.291", "Si 1.651 -1.651 1.291", "Si -1.651 -1.651 1.291", "Si -1.651 1.651 -1.291", "Si 1.651 1.651 -1.291", "Si -1.651 -1.651 -1.291", "Si 1.651 -1.651 -1.291", "Mo 0 -3.198 0", "Mo 0 3.198 0", "Mo -3.198 0 0", "Mo 3.198 0 0", "Si 0 3.208 2.614", "Si -3.208 0 2.614", "Si 3.208 0 2.614", "Si 0 -3.208 2.614", "Si 0 3.208 -2.614", "Si -3.208 0 -2.614", "Si 3.208 0 -2.614", "Si 0 -3.208 -2.614"]}, "Zn on the Si site": {"place in the crystal, Å": [-1.601, -1.601, -1.288], "nearest atoms, from there": ["Zn 0 0 -0.03", "Si 0 0 2.522", "Si 1.579 1.579 -1.329", "Si -1.579 1.579 -1.329", "Si 1.579 -1.579 -1.329", "Si -1.579 -1.579 -1.329", "Mo 1.64 -1.64 1.321", "Mo -1.64 -1.64 1.321", "Mo 1.64 1.64 1.321", "Mo -1.64 1.64 1.321", "Mo 0 0 -2.687", "Si 0 -3.17 0.006", "Si 0 3.17 0.006", "Si -3.17 0 0.006", "Si 3.17 0 0.006", "Si 0 3.198 2.58", "Si 3.198 0 2.58", "Si -3.198 0 2.58", "Si 0 -3.198 2.58", "Mo 0 3.209 -2.627", "Mo -3.209 0 -2.627", "Mo 3.209 0 -2.627", "Mo 0 -3.209 -2.627", "Si 1.597 1.597 3.906", "Si -1.597 1.597 3.906", "Si 1.597 -1.597 3.906", "Si -1.597 -1.597 3.906"]}}, "run_times": ["r²SCAN relaxation of the perfect crystal in our DFT code (3 atoms): 12 s on 8 vCPUs (AMD EPYC).", "r²SCAN relaxations from several starts, without symmetry, in our DFT code, 2 runs (81 atoms): 313 to 636 s each on 16 vCPUs (AMD EPYC, Intel Xeon 6975P-C).", "r²SCAN search for lower electronic states in our DFT code, 2 runs (81 atoms): 228 to 294 s each on 16 vCPUs (AMD EPYC).", "PBEsol stresses of the perfect crystal, for its volume, in our DFT code (3 atoms): 15 s on 8 vCPUs (AMD EPYC).", "PBEsol search for lower electronic states in our DFT code, 2 runs (81 atoms): 132 to 218 s each on 16 vCPUs (Intel Xeon 6975P-C).", "RPBE stresses of the perfect crystal, for its volume, in our DFT code (3 atoms): 17 s on 8 vCPUs (AMD EPYC).", "RPBE search for lower electronic states in our DFT code, 2 runs (81 atoms): 102 to 152 s each on 16 vCPUs (AMD EPYC).", "r²SCAN relaxation in our DFT code, 2 runs (225 atoms): 118 to 720 s each on 16 vCPUs (AMD EPYC, Intel Xeon).", "r²SCAN residual resistivity in our DFT code, 6 runs (81 to 225 atoms): 89 to 531 s each on 16 vCPUs (AMD EPYC, AMD EPYC 9755, Intel Xeon, Intel Xeon 6975P-C).", "PBEsol residual resistivity in our DFT code, 2 runs (225 atoms): 360 to 486 s each on 16 vCPUs (Intel Xeon, Intel Xeon 6975P-C).", "RPBE residual resistivity in our DFT code, 2 runs (225 atoms): 181 to 332 s each on 16 vCPUs (AMD EPYC).", "LAK stresses of the perfect crystal, for its volume, in our DFT code (3 atoms): 19 s on 8 vCPUs (AMD EPYC).", "LAK residual resistivity in our DFT code, 2 runs (225 atoms): 473 to 982 s each on 16 vCPUs (Intel Xeon 6975P-C).", "r²SCAN single point on the perfect supercell in our DFT code, 2 runs (81 to 225 atoms): 13 to 53 s each on 16 vCPUs (AMD EPYC).", "PBEsol single point on the perfect supercell in our DFT code (225 atoms): 41 s on 16 vCPUs (AMD EPYC).", "RPBE single point on the perfect supercell in our DFT code (225 atoms): 43 s on 16 vCPUs (AMD EPYC).", "r²SCAN stresses of the perfect crystal, for its volume, in our DFT code (3 atoms): 15 s on 8 vCPUs (AMD EPYC)."]}